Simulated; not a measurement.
{"what": "Modifying a surface, as before an etch: OH replaced by Cl, on hydroxylated bixbyite In₂O₃(111), with 3.4 bridging OH per nm²", "coverage": "6 exchanges in the cell, which is 3.4 per nm², or 6 for each (1×1) cell of the unreconstructed face", "series": "The coverage changes, through 1, 2, 4 and 6 in the cell.", "method": "Plane-wave PAW DFT in our DFT code, with a smooth cutoff centred on 570 eV, a Γ-centred 2×2 mesh, a dipole correction, and Gaussian smearing of 0.02 eV, extrapolated to zero. Slabs and gases were relaxed in r²SCAN+rVV10. RPBE, rev-vdW-DF2 and HSE06 are single points on the r²SCAN+rVV10 structures and lattice, and of those only rev-vdW-DF2 has dispersion. The cell keeps the untreated lattice, so a modified layer can be strained. Energies have no zero-point, thermal or spin–orbit terms, and none is a barrier. Each slab's energy had a search for lower electronic states, spin-polarised ones included (a lighter one in HSE06). Each gas is the lowest of a few shapes, in each functional's own lowest spin, which needn't be the measured ground state.", "starting_surface": "In₄₈H₁₂O₇₈, over 177.7 Å². The slab was cut from the bulk crystal, with 3 trilayers, of which the lowest is held. Water was split on it, at places that were sought with the learned potential PET-MAD and ranked in r²SCAN+rVV10. Its back has the same ending, which is held too.", "search": "Basin hopping with short anneals, on the learned potentials PET-MAD-XS and PET-MAD-S (1.6), which have no spin, tried 8,454 structures, with the added atoms on the surface, in its bonds and beneath it. The lowest structures from other starting surfaces and with other added elements were also tried here, first on a learned potential. The surface's own atoms could move, but none was added or lost beyond the exchange, which fixes only the net composition. A structure didn't count if a molecule had come off (but for a hydride that hydrogen bonds hold), if two like added atoms had bonded, if one lay among the held atoms, or if it stood over 6 Å above the starting top. DFT calculated 16 of them and relaxed 9, with PET-MAD-S choosing the optimiser's steps. The lowest in this cell needn't be the real surface's form, nor one that it can reach.", "known_errors": "This surface's values haven't been checked against measurements. On elemental metals, r²SCAN+rVV10 overbound 14 measured adatoms by a mean 12% of their bonds (0.41 eV), and RPBE erred by 5%. Against nine measured enthalpies of reactions among main-group gases, the bare electronic energies were off by a mean 2% (0.16 eV) in r²SCAN+rVV10, 8% in RPBE, 5% in rev-vdW-DF2 and 2% in HSE06. Against four of tungsten's fluorides, which also lack spin–orbit coupling, r²SCAN+rVV10 overbound by a mean 7% (0.9 eV). Removal energies haven't been checked against measurements, and aren't etch rates. They can jump by several eV between coverages, with how well the hole heals. Of about 1,600 whose remaining atoms another calculation also reached, a fifth were over 10% lower with the rest in its lowest known form. RPBE's removal energies can be far below the others'. In one test each on Si, TiN and HfO₂, relaxing the slabs in RPBE at its own volume raised them by 1, 5 and 19% (up to 0.65 eV), which closed under a fifth of that difference. A second search, twice as hard and from another seed, ended over 0.05 eV a cell above or below the first in 3 of 78 plain overlayers, and in 33 of 76 rebuilt layers. Those 33 differed by a median 3% of the mean reaction energy (0.04 eV), and four by over 10%. On the same structures and one k-point, VASP differed from our DFT code by a mean 0.7% in both 173 reaction energies (0.01 eV) and 100 removal energies (0.03 eV).", "lowest_structure_in_r²SCAN+rVV10": "The added atoms lie on the surface, and break none of its back bonds.", "reaction_energies_eV (negative is downhill)": [{"reaction": "OH(surface) + HCl(g) → Cl(surface) + H₂O(g)", "mean_from_the_starting_surface": {"r²SCAN+rVV10": -0.72, "RPBE": -0.58, "rev-vdW-DF2": -0.66, "HSE06": -0.72}, "methods_on_its_sign": "they agree", "mean_from_4_to_6_in_the_cell": {"r²SCAN+rVV10": -0.36, "RPBE": -0.25, "rev-vdW-DF2": -0.34, "HSE06": -0.38}}, {"reaction": "OH(surface) + 1/2 Cl₂(g) → Cl(surface) + 1/2 O₂(g) + 1/2 H₂(g)", "mean_from_the_starting_surface": {"r²SCAN+rVV10": 0.81, "RPBE": 0.88, "rev-vdW-DF2": 0.9, "HSE06": 0.91}, "methods_on_its_sign": "they agree"}], "taking_off_an_atom": {"about": "The energy to take one atom of the surface into the gas, alone or with ligands from within 5 Å. PET-MAD-S ranked up to 12 unlike atoms that have enough within that reach, mostly with only their own and the nearest others, and DFT relaxed what the easiest of those left behind. That had no further search, so each value is an upper bound on its reaction's energy in this cell. A lone atom was taken from a modified site. Bonds and moves are net changes, since a like atom can drop into the hole. Only these products were tried.", "from_this_surface": [{"leaves_as": "InCl₃(g)", "its_unpaired_electrons_in_r²SCAN+rVV10": 0, "energy_eV": {"r²SCAN+rVV10": 6.5, "RPBE": 3.25, "rev-vdW-DF2": 5.4, "HSE06": 4.92}, "methods_on_the_sign": "they agree", "bonds_cut": {"In–O": 3, "In–Cl": 6}, "its_ligands": "It had 3 of its 3 ligands already.", "atoms_tried": 4, "largest_move_of_the_rest_Å": 0.33}]}, "the_modified_layer": {"about": "All in r²SCAN+rVV10, as means over each group. For the surface's own atoms, two numbers are the values before and after the modification. Bonds are judged by distance. A back bond joins two of the starting surface's atoms, other than H and terminal groups, and counts as broken once it's 25% longer or another atom has gone into it. ICOHP (more negative for a stronger covalent bond, and not a bond energy) and the bond order ICOBI come from our DFT code's own, still provisional projection, and compare only between bonds of the same elements. Bader's charges are left out where their basins are in doubt. Löwdin's depend on the projection, and show only trends.", "added_atoms": [{"atoms": "3 Cl, bonded to 2 In", "height_over_those_Å": 1.78, "Bader_charge_e": -0.66, "Löwdin_charge_e": -0.29, "Cl–In": {"length_Å": 2.647, "ICOHP_eV": -3.01, "ICOBI": 0.41}}, {"atoms": "3 Cl, bonded to 3 In", "height_over_those_Å": 1.69, "Bader_charge_e": -0.62, "Löwdin_charge_e": -0.19, "Cl–In": {"length_Å": 2.669, "range_Å": [2.63, 2.72], "ICOHP_eV": -2.64, "ICOBI": 0.35}}], "lowest_and_highest_added_atom_over_the_starting_top_Å": [-0.7, -0.49], "mean_distance_to_the_nearest_like_added_atom_Å": {"Cl": 3.55}, "the_surface's_atoms": [{"atoms": "6 In, bonded to 1 Cl of the added atoms", "rise_Å": -0.02, "Bader_charge_e": [1.95, 1.93], "change_of_Löwdin_charge_e": -0.05, "back_bonds_an_atom": {"before": 6.0, "kept": 5.0, "lost_in_the_exchange": 1.0}, "kept_back_bonds": {"to": "O", "length_Å": [2.2, 2.187], "ICOHP_eV": [-3.45, -3.51], "ICOBI": [0.426, 0.426]}}, {"atoms": "3 In, bonded to 2 Cl of the added atoms", "rise_Å": -0.02, "Bader_charge_e": [1.97, 1.9], "change_of_Löwdin_charge_e": -0.12, "back_bonds_an_atom": {"before": 6.0, "kept": 4.0, "lost_in_the_exchange": 2.0}, "kept_back_bonds": {"to": "O", "length_Å": [2.171, 2.157], "ICOHP_eV": [-3.66, -3.73], "ICOBI": [0.437, 0.449]}}, {"atoms": "1 In, bonded to 3 Cl of the added atoms", "rise_Å": 0.0, "Bader_charge_e": [1.97, 1.85], "change_of_Löwdin_charge_e": -0.18, "back_bonds_an_atom": {"before": 6.0, "kept": 3.0, "lost_in_the_exchange": 3.0}, "kept_back_bonds": {"to": "O", "length_Å": [2.12, 2.097], "ICOHP_eV": [-4.17, -4.3], "ICOBI": [0.493, 0.522]}}], "broken_back_bonds_in_the_cell": 0}, "levels_eV": {"about": "The edges are the highest filled and lowest empty levels on the mesh, from the vacuum over the top face. The whole slab's are often states of its untreated back. They are a thin slab's, which may be surface states, and aren't the bulk's ionisation energy or electron affinity.", "edges": {"r²SCAN+rVV10": {"before": {"whole_slab": [-5.77, -4.0]}, "after": {"whole_slab": [-7.49, -5.59]}}, "HSE06": {"before": {"whole_slab": [-6.43, -3.7]}, "after": {"whole_slab": [-8.2, -5.34]}}}, "rise_of_the_vacuum_level_over_the_held_atoms'_potential": {"r²SCAN+rVV10": 1.72, "RPBE": 1.66, "rev-vdW-DF2": 1.64, "HSE06": 1.77}}, "other_structures": {"others_that_r²SCAN+rVV10_relaxed_to_within_0.01_to_0.2_eV_a_cell": 3, "some_with_other_sites_or_bonds (which needn't be the next lowest)": [{"r²SCAN+rVV10_energy_above_this_one_eV_a_cell": 0.38, "added_atoms": "4 Cl bonded to 3 In; 2 Cl bonded to 2 In. Broken bonds of the surface's own: 0."}, {"r²SCAN+rVV10_energy_above_this_one_eV_a_cell": 1.16, "added_atoms": "4 Cl bonded to 3 In; 2 Cl bonded to 2 In. Broken bonds of the surface's own: 3. New ones: 1."}]}, "structure": {"about": "Relaxed in r²SCAN+rVV10, in Cartesian Å, and without its 89 deepest atoms.", "cell": [[14.324, 0.0, 0.0], [-7.162, 12.405, 0.0], [0.0, 0.0, 30.0]], "added": ["Cl 1.84 11.74 12.15", "Cl 2.08 4.94 12.15", "Cl -3.92 8.13 12.15", "Cl 5.43 11.37 11.94", "Cl -5.40 11.43 11.94", "Cl -0.04 2.01 11.94"], "others": ["O 10.85 2.28 10.95", "O 6.91 8.26 10.95", "O 3.71 1.86 10.95", "O 5.49 5.27 10.85", "O 7.01 2.12 10.85", "O 8.97 5.01 10.85", "O -1.81 11.58 10.76", "O 3.77 8.18 10.76", "O -1.96 5.05 10.76", "In 7.32 6.26 10.46", "In 5.24 3.21 10.46", "In 8.92 2.93 10.46", "In 10.83 0.20 10.45", "In 1.92 2.92 10.45", "In 8.73 9.28 10.45", "In 7.23 0.01 10.30", "In 10.69 6.26 10.30", "In 3.55 6.13 10.30", "In 7.16 12.40 10.21", "In -3.64 12.36 10.09", "In 5.35 9.37 10.09", "In -1.73 3.08 10.09", "In -1.80 9.65 9.97", "In -0.30 6.03 9.97", "In 2.09 9.13 9.97", "O 0.33 10.20 9.76", "O -1.85 7.59 9.76", "O 1.51 7.01 9.76", "O 9.07 0.78 9.51", "O 9.10 7.47 9.51", "O 3.30 4.15 9.51", "O 3.64 10.69 9.48", "O -3.92 10.21 9.48", "O 0.28 3.91 9.48", "O 7.18 10.50 9.34", "O 1.64 0.97 9.34", "O 12.66 0.94 9.34"]}, "run_times": ["r²SCAN+rVV10 relaxation of the starting surface in our DFT code, with other functionals' single points (138 atoms): 1,488 s on 16 vCPUs (Intel Xeon).", "r²SCAN+rVV10 relaxations of a gas in our DFT code, with other functionals' single points, 6 runs (2 to 4 atoms): 29 to 800 s each on 8 vCPUs (AMD EPYC, Intel Xeon).", "relaxations with the treatment undone, on the learned potential PET-MAD-S (1.6): 155 s on 16 vCPUs (Intel Xeon).", "HSE06 single points in our DFT code, from r²SCAN+rVV10's states, 2 runs (132 to 138 atoms): 56 to 82 s each on one H200.", "basin hopping on the learned potentials PET-MAD-XS and PET-MAD-S (1.6), 2 runs (132 atoms): 2,356 to 2,702 s each on 16 vCPUs (AMD EPYC).", "r²SCAN+rVV10 relaxations of a coverage's candidates in our DFT code, with other functionals' single points (132 atoms): 5,771 s on 16 vCPUs (Intel Xeon).", "relaxations with a learned potential, and not DFT (132 atoms): 1 s on one shared H100.", "r²SCAN+rVV10 relaxations of the surfaces that products leave behind, in our DFT code, with other functionals' single points (128 atoms): 1,449 s on 16 vCPUs (Intel Xeon)."]}